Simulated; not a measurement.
{"formula": "NaCuZn2Cl6", "space_group": "C2/c", "property": "relaxed structure and formation energy", "method": {"name": "r²SCAN+rVV10", "program": "dft"}, "notes": ["A learned potential took the relaxation's first steps, and DFT finished it. No distortion of lower symmetry was looked for, except any that an order of spins or orbitals brings, so the crystal may be unstable against one.", "The hull is built from a list of measured and predicted phases of these elements, in the same method. Most of those were relaxed by a learned potential and then loosely by DFT, which in a few left the potential's cell as it was.", "In our tests the cohesive energies of 22 transition metals missed by 0.4 eV per atom on average, and a compound carries its elements' errors in proportion.", "A label such as Cl1 counts that element's sites, in the structure's order.", "The formation energy is relative to bcc Na, fcc Cu, hcp Zn and Cl₂ molecules.", "Our list of phases has no other structure of this formula, so none was compared.", "r²SCAN binds monovalent Cu in halides too weakly against divalent Cu and the metal, by 0.3 to 0.5 eV for each Cu atom in our tests against measurement. So it makes the real CuCl, CuBr and CuI unstable, and halides with less Cu too stable.", "r²SCAN+rVV10 puts Cu's and Ag's filled d levels too high, so such a compound's gap is typically 1 to 2 eV too narrow, and can close."], "values": {"formation_energy_eV_per_atom": -1.377, "energy_above_hull_meV_per_atom": 38, "cohesive_energy_eV_per_atom": 3.03, "band_gap_eV": 2.22, "gap_is_direct": true, "least_direct_gap_eV": 2.22, "density_g_per_cm3": 3.07, "volume_Å3_per_atom": 23.24, "magnetic_order": "none", "dimensions_of_bonding": 3, "is_polar": false, "nearest_neighbours_Å": {"Cu–Cl": 2.23, "Zn–Cl": 2.26, "Na–Cl": 2.69}, "neighbours": {"Na": "6 Cl (2 at 2.69, 2 at 2.77 and 2 at 2.85 Å) [NaCl₆ octahedron, angles 80 to 108°]", "Cu": "4 Cl (2 at 2.23 and 2 at 2.52 Å, the nearest two 162° apart) [CuCl₄, with angles of 93, 94, 99 and 162°]", "Zn": "4 Cl (2 at 2.26, 1 at 2.27 and 1 at 2.31 Å) [ZnCl₄ tetrahedron, angles 102 to 114°]", "Cl1": "1 Cu at 2.23 Å, 1 Zn at 2.26 Å (Cu–Cl–Zn 128°) and 1 Na at 2.77 Å", "Cl2": "1 Zn at 2.26 Å, 1 Cu at 2.52 Å and 2 Na at 2.69 and 2.85 Å", "Cl3": "2 Zn at 2.27 and 2.31 Å (113° apart)"}, "shortest_distances_of_other_pairs_Å": {"Na–Cu": 3.59, "Zn–Zn": 3.81}, "lowest_mixture_of_other_formulas": [{"formula": "ZnCl2", "space_group": "P4_2/nmc", "share_of_atoms": 0.45, "formation_energy_eV_per_atom": -1.424, "structure_is_from": "the Materials Project"}, {"formula": "Na2ZnCl4", "space_group": "Pnma", "share_of_atoms": 0.35, "formation_energy_eV_per_atom": -1.849, "structure_is_from": "the Materials Project"}, {"formula": "Cu3Cl4", "space_group": "I-42m", "share_of_atoms": 0.175, "formation_energy_eV_per_atom": -0.725, "structure_is_from": "OQMD"}, {"formula": "Cu", "share_of_atoms": 0.025}], "energy_above_that_mixture_meV_per_atom": 38}, "structure": {"cell": {"a": 12.627, "b": 11.615, "c": 6.708, "beta": 109.09}, "sites": [["Na", "4e", 0, 0.1119, 0.25], ["Cu", "4e", 0, 0.7782, 0.25], ["Zn", "8f", 0.1886, 0.4218, 0.2252], ["Cl", "8f", 0.1225, 0.2517, 0.0711], ["Cl", "8f", 0.1222, 0.0745, 0.6562], ["Cl", "8f", 0.1268, 0.4231, 0.5127]], "relaxed_in": "r²SCAN+rVV10", "before_relaxation": {"source": "a calculated one from the Alexandria database", "space_group": "C2/c", "cell": {"a": 13.131, "b": 12.295, "c": 6.923, "beta": 111.35}, "sites": [["Na", "4e", 0, 0.106, 0.25], ["Cu", "4e", 0, 0.7658, 0.25], ["Zn", "8f", 0.1929, 0.421, 0.2132], ["Cl", "8f", 0.1157, 0.2567, 0.0725], ["Cl", "8f", 0.1209, 0.0797, 0.665], ["Cl", "8f", 0.1317, 0.4352, 0.4893]]}}, "notes_on_the_results": {"notes": ["Through its 6 Cl, Na shares edges with 2 Na and 3 Cu, and corners with 6 Zn. Through its 4 Cl, Cu shares edges with 3 Na, and corners with 4 Zn. Through its 4 Cl, Zn shares corners with 3 Na, 2 Cu and 2 Zn (Zn–Cl–Zn 113°).", "No moments survive from a start with parallel spins.", "The band gap is direct, at Γ."], "on_the_method": {"known_error": "On compounds with a large volume per atom in our tests, it missed measured formation enthalpies by 0.06 eV per atom and volumes by 1.7% on average. Its competing phases and elements may have used any of our builds. Put on one zero, their energies agreed within 0.13 meV per atom in nine of ten, but about one magnetic run in fifty ended in another state."}}, "run_times": {"relaxation_and_ground_state": ["The learned potential PET-MAD, first guess at the structure, which DFT may not use (20 atoms): 25 s on 4 vCPUs (Intel Xeon).", "r²SCAN+rVV10 single point, 2 runs (20 atoms): 15 s (24 k-points, spin-polarised) and 21 s (90 k-points) on 16 vCPUs (Intel Xeon).", "r²SCAN+rVV10 relaxation (20 atoms, 24 k-points, 7 steps): 20 s on 16 vCPUs (Intel Xeon).", "r²SCAN+rVV10 single point with band energies, 2 runs (20 atoms, 24 k-points): 7 s (bands at 13 k-points) and 20 s (bands at 67 k-points) on 16 vCPUs (Intel Xeon).", "Together these used 24 vCPU-minutes."]}}